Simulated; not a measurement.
{"formula": "Ba3Al2Sn2", "space_group": "Immm", "property": "electric field gradients and quadrupole couplings", "method": {"name": "r²SCAN", "program": "dft", "known_error": "In our tests on 74 crystals, 83 quadrupole couplings of various elements lay typically 10% from the measured ones, and within 25% four times in five, though small ones can be far off."}, "notes": ["The gradients are for atoms at rest. Vzz is the tensor's principal value of largest size. A coupling is the size of eQVzz/h, for the isotope's tabulated quadrupole moment Q (Stone, IAEA, INDC(NDS)-0833, 2021). A site's number counts its element's sites in the structure's order.", "Spin–orbit coupling is left out, which can move the gradients at and beside Sn. In our tests it moved some heavy elements' by next to nothing, and Bi's in Bi₂Se₃ by over half."], "caution": "Some of these results are doubtful; see the notes after them.", "structure": {"cell": {"a": 4.613, "b": 5.286, "c": 20.722}, "sites": [["Ba", "2a", 0, 0, 0], ["Ba", "4j", 0.5, 0, 0.182], ["Al", "4i", 0, 0, 0.4385], ["Sn", "4j", 0.5, 0, 0.3644]], "relaxed_in": "r²SCAN", "starting_structure": "a measured one from the Crystallography Open Database"}, "values": {"sites": {"Ba1": {"Vzz_1e21_V_per_m2": 3.62, "asymmetry": 0.54, "isotope": "137Ba", "quadrupole_coupling_size_MHz": 20.7, "highest_NQR_line_MHz": 10.8}, "Ba2": {"Vzz_1e21_V_per_m2": 1.56, "asymmetry": 0.09, "isotope": "137Ba", "quadrupole_coupling_size_MHz": 8.92, "highest_NQR_line_MHz": 4.47}, "Al": {"Vzz_1e21_V_per_m2": -1.46, "asymmetry": 0.1, "Vzz_axis": "along c (towards a neighbouring Al)", "isotope": "27Al", "quadrupole_coupling_size_MHz": 5.19, "highest_NQR_line_MHz": 1.55}, "Sn": {"Vzz_1e21_V_per_m2": -6.14, "asymmetry": 0.87}}}, "ground_state": {"method": "r²SCAN", "program": "dft", "energy_above_hull_meV_per_atom": 0, "magnetic_order": "none"}, "notes_on_the_results": {"notes": ["By Löwdin's projections, Al's p orbital along the axis of Vzz holds 0.77 electrons, and the two across it 0.73 each on average. These counts move charge from anions to cations, so they compare only between sites with like neighbours, and to about 0.03 electron. So small an imbalance says little about the gradient.", "At Ba1, Ba2 and Sn, a coarser mesh of k-points may change the gradient by up to a quarter, or by 0.04 × 10²¹ V/m² where it is small.", "Where the asymmetry is near 1, Vzz's sign and axis say little."]}, "run_times": {"this_property": ["r²SCAN single point with electric field gradients, 2 runs (7 atoms): 11 s (1,600 k-points) and 11 s (720 k-points) on 16 vCPUs.", "r²SCAN single point (7 atoms, 392 k-points): 17 s on 4 vCPUs (AMD EPYC).", "Together these used 7.0 vCPU-minutes."]}}